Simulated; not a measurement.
{"formula": "Zr8FeIr3", "space_group": "C222", "property": "orbital make-up of the electronic states", "method": {"name": "r²SCAN, with Löwdin's projections of the states", "program": "our DFT code", "known_error": "In our tests on 61 crystals, our DFT code and VASP agreed within 0.05 eV on a centre and 1 point on a share nine times in ten, but another choice of orbitals often changes a share by 10 to 60% of itself, and typically moves a centre by 0.1 eV, or by 0.3 for an early metal's d and 0.7 for a metal's p."}, "notes": ["Our DFT code projects the states on free atoms' orbitals, made orthogonal by Löwdin's method, and our own script averages over energy, so counts and shares are approximate.", "A shell's centre is the mean energy of the middle 80% of its filled states, over all its element's atoms, and its marks are the means around their 10% and 90% points. Its count includes its share of the bonds, so a formally empty shell has one too.", "Energies are from the Fermi level, and states are counted down to −12 eV, or −17 for Zr 4d. A shell may have gaps between its marks, so its centre is a mean and needn't be a level. Weight in a distant band can pull a mark far out, and the centre too.", "Densities of states are of both spins, and are converged to about 5%, except beside narrow peaks and in dips. Those at the Fermi level are averaged over about 0.1 eV, so beside a steep edge they take in its tail.", "The rest of the states lies in shells that aren't named, such as most elements' outer s, or in no orbital, as between the atoms. Most metals' empty p shells aren't projected on, so their neighbours' counts and shares take in part of that weight.", "These states are calculated without spin–orbit coupling, which would split Ir 5d.", "The remaining notes are on the crystal's structure and ground state.", "r²SCAN puts the magnetic metals Cr, Fe and Co too low in energy beside many of their compounds, so one that has been made can seem unstable, most of all where that element is among its competing phases.", "r²SCAN can give a metal moments that are too large, or that the real one lacks, and can choose the wrong order."], "caution": "The crystal's structure or ground state is in some doubt; see the notes after the results.", "structure": {"cell": {"a": 5.775, "b": 9.138, "c": 9.14}, "sites": [["Zr", "4k", 0.25, 0.25, 0.0738], ["Zr", "4k", 0.25, 0.25, 0.4239], ["Zr", "8l", 0.247, 0.0745, 0.7541], ["Fe", "2a", 0, 0, 0], ["Ir", "2b", 0, 0.5, 0], ["Ir", "2c", 0.5, 0, 0.5], ["Ir", "2d", 0, 0, 0.5]], "relaxed_in": "r²SCAN", "starting_structure": "a calculated one, made by putting other elements into a structure from the Materials Project or the Crystallography Open Database and relaxing it with the learned potential PET-OMat"}, "values": {"filled_shells": {"Zr 4d": {"electrons_per_atom": 3.0, "centre_eV": -1.93, "lower_mark_eV": -4.3, "upper_mark_eV": -0.3}, "Fe 3d": {"electrons_per_atom": 6.8, "centre_eV": -1.89, "lower_mark_eV": -3.2, "upper_mark_eV": -0.6}, "Ir 5d": {"electrons_per_atom": 7.9, "centre_eV": -3.48, "lower_mark_eV": -4.5, "upper_mark_eV": -1.8}}, "states_at_the_fermi_level_per_eV_per_atom": 0.79, "mean_states_per_eV_per_atom_in_ranges_from_the_fermi_level": {"−1.5 to 0 eV": 0.99, "−0.3 to 0 eV": 0.8, "0 to 0.3 eV": 0.96, "0 to 1.5 eV": 1.0}, "shares_at_the_fermi_level_percent": {"Zr 4d": 69, "Ir 5d": 10, "Fe 3d": 8, "the rest": 14}, "states_at_the_fermi_level_per_eV_per_atom_of_its_element": {"Zr 4d": 0.82, "Fe 3d": 0.74, "Ir 5d": 0.31}}, "ground_state": {"method": "r²SCAN", "program": "our DFT code", "energy_above_hull_meV_per_atom": 52, "magnetic_order": "antiferromagnetic"}, "notes_on_the_results": {"notes": ["Within 1.5 eV of the Fermi level the density of states, per eV and atom and averaged over about 0.1 eV, is highest (1.43) at −0.60 eV. It stays above half of that from −1.33 to +1.23 eV. Within 1.5 eV of the Fermi level it is lowest (0.66) at +1.25 eV.", "The remaining notes are on the crystal's structure and ground state.", "In its magnetic order, a distortion shifts atoms by up to 0.02 Å, which is averaged out in the structure that is given."]}, "run_times": {"this_property": ["Our DFT code, r²SCAN single point with density of states (24 atoms, 7×7×7 k-mesh, 13×13×13 k-mesh for the density of states, spin-polarised): 42 min on 16 vCPUs (AMD EPYC)."]}}